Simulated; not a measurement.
{"formula": "Mg3MoO6", "space_group": "R3", "property": "surface energy and band edges", "of": {"face": "(1 0 -1 4)", "terminations": ["O, with O at 0.63 Å and O at 0.72 Å beneath it as cut", "O, with 2 O at 0.84 Å beneath it as cut"]}, "method": {"name": "r²SCAN on a slab", "program": "dft"}, "notes": ["Those differ slightly, which adds to the error of any difference between the runs, and can by itself fail a check.", "The cut parts a slightly buckled plane of atoms, and a face that ends in the whole plane can have very different values.", "The cut breaks 18.2 Mg–O (2.00 to 2.22 Å) and 2.6 Mo–O (1.99 Å) bonds per nm², for the two new faces together.", "The slab's two sides differ, so its energy and stress are their means, and any pair of numbers is in the order of the terminations.", "The slab is bare and stoichiometric. A learned potential (PET-OMat) chose its cut.", "The remaining notes are on the crystal's structure and ground state.", "The gap in r²SCAN is typically 20 to 30% too narrow, by our tests."], "caution": "Some of these results are doubtful; see the notes after them.", "values": {"mean_surface_energy_J_per_m2": null, "ionisation_energy_eV": null, "electron_affinity_eV": null}, "structure": {"cell": {"a": 5.125, "c": 13.8}, "sites": [["Mg", "3a", 0, 0, 0], ["Mg", "3a", 0, 0, 0.2163], ["Mg", "3a", 0, 0, 0.505], ["Mo", "3a", 0, 0, 0.7085], ["O", "9b", 0.034, 0.3337, 0.7737], ["O", "9b", 0.0453, 0.6736, 0.2799]], "relaxed_in": "r²SCAN", "starting_structure": "a calculated one from the Alexandria database", "slab": {"atoms": 60, "thickness_A": 16.3, "surface_cell": {"a": 5.13, "b": 7.5, "gamma": 90.0}}}, "ground_state": {"method": "r²SCAN", "program": "dft", "energy_above_hull_meV_per_atom": 44, "magnetic_order": "none"}, "notes_on_the_results": {"notes": ["As cut, the slab has an electric field inside, from a polar cut or from charge that passes between its sides, and it wasn't relaxed. Another termination of this face needn't have one. Such a field tilts a slab's levels, and makes its energy depend on its thickness. So its figures are unreliable, and none is given as a value."], "on_the_method": {"known_error": "None applies, since it gives no value."}}, "run_times": {"this_property": ["The learned potential PET-OMat, first guess at the structure, which DFT may not use (10 atoms): 8 s on 4 vCPUs (Intel Xeon).", "The learned potential PET-OMat, screening and relaxations of candidate slabs, 6 runs (at most 128 atoms): from 2.4 min (1 face) to 12 min (14 faces) on 16 vCPUs, summing to 29 min.", "r²SCAN single point, 2 runs (50 atoms, cell with vacuum): 40 s (16 k-points) and 6.9 min (121 k-points) on 4 vCPUs.", "r²SCAN single point, 13 runs: from 7 s (10 atoms, 96 k-points) to 6.0 min (90 atoms, 9 k-points, cell with vacuum) on 4 vCPUs, summing to 19 min.", "r²SCAN single point, 6 runs: from 4 s (90 atoms, 8 k-points, cell with vacuum) to 9 s (90 atoms, 56 k-points, cell with vacuum) on one H100 GPU, summing to 37 s.", "r²SCAN single point, 2 runs (90 atoms, cell with vacuum): 71 s (9 k-points) and 7.2 min (56 k-points) on 16 vCPUs (Intel Xeon).", "r²SCAN relaxation in a fixed cell, 4 runs (cell with vacuum): from 20 s (40 atoms, 9 k-points, 6 steps) to 86 s (90 atoms, 9 k-points, 7 steps) on 16 vCPUs (AMD EPYC), summing to 2.9 min.", "r²SCAN single point, 5 runs (cell with vacuum): from 12 s (60 atoms, 6 k-points) to 66 s (90 atoms, 16 k-points) on 16 vCPUs (AMD EPYC), summing to 2.5 min.", "r²SCAN single point (40 atoms, 6 k-points, cell with vacuum): 27 s on 4 vCPUs (AMD EPYC).", "r²SCAN single point with band energies, 2 runs (cell with vacuum): 54 s (60 atoms, 12 k-points, bands at 29 k-points) and 1.7 min (90 atoms, 16 k-points, bands at 20 k-points) on 16 vCPUs (AMD EPYC).", "r²SCAN single point with band energies (10 atoms, 98 k-points, bands at 1 k-point): 6 s on 4 vCPUs (AMD EPYC).", "HSE06 single point with band energies (10 atoms, 98 k-points, bands at 4 k-points): 24 s on 16 vCPUs (AMD EPYC).", "HSE06 single point, 2 runs (6 k-points, cell with vacuum): 51 s (40 atoms) and 1.7 min (60 atoms) on 16 vCPUs (AMD EPYC).", "r²SCAN single point with band energies (10 atoms, 4×4×4 k-mesh, bands at 1 k-point): 6 s on 4 vCPUs (Intel Xeon 6975P-C).", "Together these used 15 vCPU-hours and 37 s of an H100.", "These runs were for 6 cuts of its faces together."]}}